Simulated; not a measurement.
{"formula": "Ba2BiTeO6", "space_group": "Fm-3m", "property": "plasma frequency and Fermi velocity", "method": {"name": "r²SCAN", "program": "The DFT code and BoltzTraP2 26.3.1", "known_error": "In our tests on 28 metals, its plasma frequencies missed the measured ones by 13% in the median and were mostly too high, most of all in the magnets Fe and FeSn, at 1.7 and 2.6 times the measured."}, "notes": ["BoltzTraP2 interpolated the bands from 56 irreducible k-points. The sums over the Fermi surface are at 300 K, without spin–orbit coupling. The plasma frequency is Drude's, unscreened. All electrons are taken to have one mean free path λ, which isn't calculated. Correlations that make electrons heavier are left out."], "structure": {"cell": {"a": 8.678}, "sites": [["Ba", "8c", 0.25, 0.25, 0.25], ["Bi", "4a", 0, 0, 0], ["Te", "4b", 0.5, 0.5, 0.5], ["O", "24e", 0.2651, 0, 0]], "relaxed_in": "r²SCAN", "starting_structure": "a calculated one from the Alexandria database"}, "values": {"plasma_frequency_eV": 3.21, "rms_fermi_velocity_1e5_m_per_s": 6.16, "resistivity_times_mean_free_path_1e-16_ohm_m2": 30.3}, "ground_state": {"method": "r²SCAN", "program": "dft", "energy_above_hull_meV_per_atom": 109, "magnetic_order": "none"}, "notes_on_the_results": {"notes": ["On their own k-mesh, these sums have 0.17 states per eV and atom at the Fermi level."]}, "run_times": {"this_property": ["r²SCAN single point with band energies, 2 runs (10 atoms, 7×7×7 k-mesh): 9 s (bands at 22 k-points) and 12 s (bands at 56 k-points) on 4 vCPUs (Intel Xeon).", "r²SCAN single point with band energies (10 atoms, 7×7×7 k-mesh, bands at 320 k-points): 20 s on 16 vCPUs (Intel Xeon).", "BoltzTraP2, band interpolation and Boltzmann transport, 2 runs (10 atoms, 1 band): 3 s (22 irreducible k-points) and 3 s (56 irreducible k-points) on 4 vCPUs (Intel Xeon).", "Together these used 7.1 vCPU-minutes."]}}